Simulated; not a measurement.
{"formula": "YMgRh4Al2", "space_group": "P4/mmm", "property": "electric field gradients and quadrupole couplings", "method": {"name": "r²SCAN", "program": "dft", "known_error": "In our tests on 74 crystals, 83 quadrupole couplings of various elements lay typically 10% from the measured ones, and within 25% four times in five, though small ones can be far off."}, "notes": ["The gradients are for atoms at rest. Vzz is the tensor's principal value of largest size. A coupling is the size of eQVzz/h, for the isotope's tabulated quadrupole moment Q (Stone, IAEA, INDC(NDS)-0833, 2021). A site's number counts its element's sites in the structure's order."], "caution": "Some of these results are doubtful; see the notes after them.", "structure": {"cell": {"a": 4.399, "c": 6.262}, "sites": [["Y", "1a", 0, 0, 0], ["Mg", "1d", 0.5, 0.5, 0.5], ["Rh", "4i", 0, 0.5, 0.264], ["Al", "1b", 0, 0, 0.5], ["Al", "1c", 0.5, 0.5, 0]], "relaxed_in": "r²SCAN", "starting_structure": "a calculated one from the Open Quantum Materials Database"}, "values": {"sites": {"Y": {"Vzz_1e21_V_per_m2": 1.05, "asymmetry": 0.0}, "Mg": {"Vzz_1e21_V_per_m2": 0.13, "asymmetry": 0.0, "isotope": "25Mg", "quadrupole_coupling_size_MHz": 0.627, "highest_NQR_line_MHz": 0.188}, "Rh": {"Vzz_1e21_V_per_m2": -2.44, "asymmetry": 0.19}, "Al1": {"Vzz_1e21_V_per_m2": -0.29, "asymmetry": 0.0, "Vzz_axis": "along c", "isotope": "27Al", "quadrupole_coupling_size_MHz": 1.01, "highest_NQR_line_MHz": 0.304}, "Al2": {"Vzz_1e21_V_per_m2": 0.49, "asymmetry": 0.0, "Vzz_axis": "along c", "isotope": "27Al", "quadrupole_coupling_size_MHz": 1.75, "highest_NQR_line_MHz": 0.525}}}, "ground_state": {"method": "r²SCAN", "program": "dft", "energy_above_hull_meV_per_atom": 75, "magnetic_order": "none"}, "notes_on_the_results": {"notes": ["By Löwdin's projections, Al1's p orbital along the axis of Vzz holds 0.73 electrons, and the two across it 0.79 each on average; Al2's p orbital along the axis of Vzz holds 0.79 electrons, and the two across it 0.75 each on average. These counts move charge from anions to cations, so they compare only between sites with like neighbours, and to about 0.03 electron. In our tests an imbalance of under 0.2 electron followed the gradient poorly.", "At Y, Mg and Rh, a coarser mesh of k-points may change the gradient by up to a quarter, or by 0.04 × 10²¹ V/m² where it is small."]}, "run_times": {"this_property": ["r²SCAN single point with electric field gradients (8 atoms, 3,042 k-points): 10 s on 16 vCPUs (AMD EPYC).", "r²SCAN single point with electric field gradients (8 atoms, 1,400 k-points): 19 s on 4 vCPUs (AMD EPYC).", "r²SCAN single point (8 atoms, 720 k-points): 18 s on 4 vCPUs (Intel Xeon).", "Together these used 5.1 vCPU-minutes."]}}